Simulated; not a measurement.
{"formula": "PtGe", "space_group": "Pnma", "property": "lattice thermal conductivity", "of": {"temperature_K": 300}, "method": {"name": "the phonons' Boltzmann equation with three-phonon, four-phonon and isotope scattering but none by electrons, and wave-like tunnelling between branches, on forces from r²SCAN", "program": "The DFT code, phono3py 4.13 and FourPhonon 1.3, with our own scripts for the force constants", "known_error": "In our test on six metals, against the lattice's part in published calculations that have the electrons' scattering, three came within 15% and three were about 2 to 4 times too high, and four carbides and nitrides that we checked for their high values were 4 to 9 times too high."}, "notes": ["The conductivity is a mean over directions, for the perfect lattice as it is at 0 K, whether or not that survives to this temperature.", "The force constants were fitted to the forces in 140 randomly displaced supercells, without the long-range forces of Born charges, which need a gap.", "In r²SCAN the crystal has no gap, or one of under 0.1 eV. Heat that electrons carry, which is most of a good metal's, is left out, and so is their scattering of phonons. In our test, InAs, InSb and black phosphorus, whose calculated gaps are under 0.1 eV, came within 13% of their measured conductivities. Cu, TiC and θ-TaN came within 15% of the lattice's part in published calculations that have that scattering, but W was 4 times as high. Al was about 2 to 3.5 times as high as published even without it. TiN, HfN, TaC and NbC, which were checked for their high values, were 4 to 9 times as high as published lattice parts.", "The strongest bonds set the cubic forces' share, which says little of a loosely held atom.", "The carriers' medians are weighted by the heat that each mode carries, and that of the free path needn't be the product of the other two. These medians follow whichever modes still carry the heat, so more scattering can raise them.", "Branches are counted from the lowest at each wavevector.", "The phonons' mesh has 1,215 wavevectors, and a listed mode's share of the heat is that of all its equivalent wavevectors together. The modes nearest Γ also stand for the longer waves that the mesh misses, so their shares, and those of the lowest frequencies, depend on the mesh.", "Tunnelling between branches is in the conductivity, and is left out of the shares of the heat and of the medians. Tunnelling isn't calculated again for any figure in grains, with one isotope or without four-phonon scattering.", "The grains' walls are taken to scatter every phonon.", "The heat capacity and the diffusivity too are the vibrations' alone.", "The supercells' electrons are smeared by 0.2 eV, which weakens any anomaly that comes from the Fermi surface.", "Wavevectors q are in the reciprocal axes of the conventional cell.", "The values leave out spin–orbit coupling."], "structure": {"cell": {"a": 5.777, "b": 3.712, "c": 6.125}, "sites": [["Pt", "4c", 0.003, 0.25, 0.1935], ["Ge", "4c", 0.3131, 0.25, 0.9129]], "relaxed_in": "r²SCAN", "starting_structure": "a measured one from the Crystallography Open Database"}, "values": {"conductivity_W_per_m_K": 2.4, "conductivity_by_axis_W_per_m_K": {"a": 1.9, "b": 2.9, "c": 2.4}, "isotopically_pure_conductivity_W_per_m_K": 2.4, "conductivity_in_100_nm_grains_W_per_m_K": 1.8, "lattice_thermal_diffusivity_mm2_per_s": 1.0, "isochoric_heat_capacity_MJ_per_m3_K": 2.42, "heat_carriers": {"median_free_path_nm": 17, "median_speed_km_per_s": 1.7, "median_lifetime_ps": 9.2, "percent_of_heat_capacity_that_carries_half_the_heat": 1.2}, "frequency_below_which_heat_is_carried_cm-1": {"50%": 45, "90%": 101}, "percent_of_heat_by_frequency_cm-1": {"0 to 20": 14, "20 to 40": 31, "40 to 60": 23, "60 to 80": 13, "80 to 100": 10, "100 to 120": 4, "120 to 140": 1, "140 to 160": 1, "over 160": 4}, "percent_of_heat_by_branch": {"1": 23, "2": 25, "3": 20, "4": 8, "5": 2, "6": 2, "7 to 24": 20}, "modes_that_carry_the_most_heat": [{"branch": 3, "at": "q = (0, 1/15, 0)", "equivalent_wavevectors": 2, "frequency_cm-1": 24, "speed_km_per_s": 3.8, "lifetime_ps": 61, "percent_of_heat": 3.5}, {"branch": 3, "at": "q = (0, 0, 1/9)", "equivalent_wavevectors": 2, "frequency_cm-1": 25, "speed_km_per_s": 4.0, "lifetime_ps": 54, "percent_of_heat": 3.4}, {"branch": 1, "at": "q = (0, 1/15, 1/9)", "equivalent_wavevectors": 4, "frequency_cm-1": 17, "speed_km_per_s": 1.9, "lifetime_ps": 120, "percent_of_heat": 3.0}, {"branch": 3, "at": "q = (1/9, 0, 0)", "equivalent_wavevectors": 2, "frequency_cm-1": 26, "speed_km_per_s": 3.9, "lifetime_ps": 33, "percent_of_heat": 2.1}, {"branch": 3, "at": "q = (0, 1/15, 1/9)", "equivalent_wavevectors": 4, "frequency_cm-1": 35, "speed_km_per_s": 3.8, "lifetime_ps": 21, "percent_of_heat": 2.1}, {"branch": 1, "at": "q = (0, 0, 1/9)", "equivalent_wavevectors": 2, "frequency_cm-1": 14, "speed_km_per_s": 2.2, "lifetime_ps": 89, "percent_of_heat": 1.8}, {"branch": 2, "at": "q = (0, 1/15, 0)", "equivalent_wavevectors": 2, "frequency_cm-1": 14, "speed_km_per_s": 2.3, "lifetime_ps": 72, "percent_of_heat": 1.6}, {"branch": 2, "at": "q = (1/9, 1/15, 1/9)", "equivalent_wavevectors": 8, "frequency_cm-1": 22, "speed_km_per_s": 2.0, "lifetime_ps": 29, "percent_of_heat": 1.4}], "heat_capacity_weighted_anharmonic_linewidth_percent_of_frequency": 2.8, "cubic_forces_at_classical_thermal_displacements_percent_of_harmonic": 20, "four_phonon_percent_of_heat_carrying_phonons_scattering": 12, "tunnelling_percent_of_conductivity": 4}, "ground_state": {"method": "r²SCAN", "program": "dft", "energy_above_hull_meV_per_atom": 0, "magnetic_order": "none"}, "notes_on_the_results": {"notes": ["The conductivity would be 14% higher without four-phonon scattering, and 1% lower in the relaxation-time approximation.", "Our own correction for the longest sound waves, which phono3py's mesh samples poorly, gives 11% of the conductivity.", "A separate calculation of its harmonic spectrum, by frozen waves, found no imaginary mode at its own wavevectors."]}, "run_times": {"this_property": ["Drawing of randomly displaced supercells: 1 s on 4 vCPUs (AMD EPYC).", "r²SCAN single point, 144 runs: from 10 s (24 atoms, 42 k-points) to 53 s (40 atoms, 4×4×4 k-mesh) on 16 vCPUs (AMD EPYC), summing to 58 min.", "phono3py and FourPhonon, phonon Boltzmann transport with three-phonon scattering and randomly sampled four-phonon processes, after a fit of force constants to given forces (8 atoms, 1,215 three-phonon q-points): 2.7 min on 16 vCPUs (AMD EPYC).", "Together these used 16 vCPU-hours."]}}